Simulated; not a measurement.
{"formula": "LaCuSn3", "space_group": "Cmmm", "property": "plasma frequency and Fermi velocity", "method": {"name": "r²SCAN", "program": "The DFT code and BoltzTraP2 26.3.1", "known_error": "In our tests on 28 metals, its plasma frequencies missed the measured ones by 13% in the median and were mostly too high, most of all in the magnets Fe and FeSn, at 1.7 and 2.6 times the measured."}, "notes": ["BoltzTraP2 interpolated the bands from 14087 irreducible k-points. The sums over the Fermi surface are at 300 K, without spin–orbit coupling. The plasma frequency is Drude's, unscreened. All electrons are taken to have one mean free path λ, which isn't calculated. Correlations that make electrons heavier are left out.", "The remaining notes are on the crystal's structure and ground state.", "r²SCAN puts grey tin, the reference for Sn, about 0.1 eV per atom too far below white tin, the metal (against the real difference in Mehl et al., arXiv:2010.07168). So a metal's formation energy can be about 0.1 eV too high for each Sn atom, as our fit to measured intermetallics also finds, with a wide scatter. That changes its energy above the hull only where elemental Sn is a competing phase."], "structure": {"cell": {"a": 4.622, "b": 23.797, "c": 4.614}, "sites": [["La", "4i", 0, 0.1675, 0], ["Cu", "4j", 0, 0.3891, 0.5], ["Sn", "4i", 0, 0.4406, 0], ["Sn", "4j", 0, 0.0596, 0.5], ["Sn", "4j", 0, 0.2839, 0.5]], "relaxed_in": "r²SCAN", "starting_structure": "a calculated one from the Alexandria database"}, "values": {"plasma_frequency_eV": 3.09, "rms_fermi_velocity_1e5_m_per_s": 5.21, "resistivity_times_mean_free_path_1e-16_ohm_m2": 30.4, "lowest_plasma_frequency_eV": 2.03, "highest_plasma_frequency_eV": 3.51, "resistivity_times_mean_free_path_along_best_axis_1e-16_ohm_m2": 25.3, "resistivity_times_mean_free_path_along_worst_axis_1e-16_ohm_m2": 49.9}, "ground_state": {"method": "r²SCAN", "program": "dft", "energy_above_hull_meV_per_atom": 14, "magnetic_order": "none"}, "notes_on_the_results": {"notes": ["The plasma frequency is 3.51 eV along a, 3.50 along c and 2.03 along b, with a root mean square of 3.09. On their own k-mesh, these sums have 0.34 states per eV and atom at the Fermi level.", "The resistivity times λ is 25.3 × 10⁻¹⁶ Ω m² along a, 25.6 along c and 49.9 along b, with a harmonic mean of 30.4."]}, "run_times": {"this_property": ["r²SCAN single point with band energies, 26 runs (10 atoms, 243 k-points): from 12 s (bands at 68 k-points) to 74 s (bands at 1,565 k-points) on 16 vCPUs (AMD EPYC), summing to 18 min.", "BoltzTraP2, band interpolation and Boltzmann transport, 5 runs (10 atoms, 6 bands): from 4 s (68 irreducible k-points) to 34 s (2,587 irreducible k-points) on 4 vCPUs (AMD EPYC), summing to 53 s.", "BoltzTraP2, band interpolation and Boltzmann transport, 2 runs (10 atoms, 6 bands): 2.5 min (6,900 irreducible k-points) and 14 min (14,087 irreducible k-points) on 32 vCPUs.", "Together these used 13 vCPU-hours."]}}